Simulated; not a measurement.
{"formula": "Ba2MgAgZn2", "space_group": "Ibam", "property": "relaxed structure and formation energy", "method": {"name": "r²SCAN", "program": "dft", "known_error": "On alloys and other crystals with few anions or none in our tests, it missed measured formation enthalpies by 0.05 eV per atom and volumes by 1.5% on average. Its competing phases and elements may have used any of our builds. Put on one zero, their energies agreed within 0.13 meV per atom in nine of ten, but about one magnetic run in fifty ended in another state."}, "notes": ["A learned potential took the relaxation's first steps, and DFT finished it. No distortion of lower symmetry was looked for, except any that an order of spins or orbitals brings, so the crystal may be unstable against one.", "The hull is built from a list of measured and predicted phases of these elements, in the same method. Most of those were relaxed by a learned potential and then loosely by DFT, which in a few left the potential's cell as it was.", "In our tests the cohesive energies of 22 transition metals missed by 0.4 eV per atom on average, and a compound carries its elements' errors in proportion.", "The states at the Fermi level are averaged over about 0.1 eV.", "The formation energy is relative to bcc Ba, hcp Mg, fcc Ag and hcp Zn.", "Our list of phases has no other structure of this formula, so none was compared."], "caution": "Some of these results are doubtful; see the notes after them.", "structure": {"cell": {"a": 6.652, "b": 15.175, "c": 7.13}, "sites": [["Ba", "8j", 0.2353, 0.3363, 0], ["Mg", "4a", 0, 0, 0.25], ["Ag", "4b", 0.5, 0, 0.25], ["Zn", "8j", 0.2489, 0.5872, 0]], "relaxed_in": "r²SCAN", "before_relaxation": {"source": "a calculated one from the Alexandria database", "space_group": "Ibam", "cell": {"a": 6.711, "b": 15.848, "c": 6.891}, "sites": [["Ba", "8j", 0.239, 0.3356, 0], ["Mg", "4a", 0, 0, 0.25], ["Ag", "4b", 0.5, 0, 0.25], ["Zn", "8j", 0.2487, 0.594, 0]]}}, "values": {"formation_energy_eV_per_atom": -0.154, "energy_above_hull_meV_per_atom": 68, "cohesive_energy_eV_per_atom": 2.09, "band_gap_eV": 0.0, "states_at_fermi_level_per_eV_per_atom": 0.71, "unenhanced_sommerfeld_coefficient_mJ_per_K2_per_mol_of_atoms": 1.67, "density_g_per_cm3": 4.96, "volume_Å3_per_atom": 29.99, "magnetic_order": "ferromagnetic", "kind_of_order_is_decided_in_this_method": false, "net_moment_μB_per_formula_unit": 0.38, "dimensions_of_bonding": 3, "is_polar": false, "nearest_neighbours_Å": {"Ag–Zn": 2.77, "Mg–Zn": 2.78, "Ba–Zn": 3.42}, "neighbours": {"Ba": "6 Zn at 3.42 to 3.81 Å, 2 Ag at 3.44 Å, 2 Mg at 3.53 Å and 4 Ba (2 at 4.23 and 2 at 4.43 Å)", "Mg": "4 Zn at 2.78 Å, 2 Ag at 3.33 Å and 4 Ba at 3.53 Å", "Ag": "4 Zn at 2.77 Å, 2 Mg at 3.33 Å and 4 Ba at 3.44 Å", "Zn": "2 Ag at 2.77 Å, 2 Mg at 2.78 Å and 6 Ba at 3.42 to 3.81 Å"}, "shortest_distances_of_other_pairs_Å": {"Mg–Mg": 3.57, "Ag–Ag": 3.57}, "lowest_mixture_of_other_formulas": [{"formula": "Ba2Zn3", "space_group": "Immm", "share_of_atoms": 0.357, "formation_energy_eV_per_atom": -0.215, "structure_is_from": "Alexandria"}, {"formula": "BaMg2Ag", "space_group": "Cmcm", "share_of_atoms": 0.333, "formation_energy_eV_per_atom": -0.19, "structure_is_from": "Alexandria"}, {"formula": "BaAg", "space_group": "Pnma", "share_of_atoms": 0.167, "formation_energy_eV_per_atom": -0.267, "structure_is_from": "the Materials Project"}, {"formula": "BaZn5", "space_group": "Cmcm", "share_of_atoms": 0.143, "formation_energy_eV_per_atom": -0.26, "structure_is_from": "the Materials Project"}], "energy_above_that_mixture_meV_per_atom": 68}, "notes_on_the_results": {"notes": ["The magnetic order is undecided, since a rougher run with opposed spins, which are slight within the atomic spheres, ended near or below parallel spins and wasn't followed up. DFT often gives a metal weak moments that the real one lacks, so this one's may not be real."]}, "run_times": {"relaxation_and_ground_state": ["The learned potential PET-MAD, first guess at the structure, which DFT may not use (12 atoms): 13 s on 4 vCPUs (Intel Xeon).", "r²SCAN single point, 6 runs (12 atoms): from 14 s (96 k-points, light settings) to 1.8 min (96 k-points, spin-polarised, light settings) on 4 vCPUs (Intel Xeon), summing to 5.3 min.", "r²SCAN single point, 4 runs (spin-polarised): from 13 s (12 atoms, 96 k-points, light settings) to 71 s (24 atoms, 48 k-points, light settings) on 16 vCPUs (Intel Xeon), summing to 3.0 min.", "r²SCAN relaxation (12 atoms, 120 k-points, spin-polarised, 6 steps): 45 s on 16 vCPUs (Intel Xeon).", "r²SCAN single point with band energies (12 atoms, 256 k-points, bands at 115 k-points, spin-polarised): 63 s on 16 vCPUs (Intel Xeon).", "Together these used 98 vCPU-minutes."]}}